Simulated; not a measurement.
{"formula": "KNaMoF6", "space_group": "P-31c", "property": "electric field gradients and quadrupole couplings", "method": {"name": "r²SCAN+U (U = 2.7 eV on Mo)", "program": "dft", "known_error": "In our tests on 74 crystals, none a known magnet or with a U, 83 quadrupole couplings lay typically 10% from the measured ones, but small ones can be far off, and in four salts with nearly degenerate d orbitals Fe's Mössbauer splittings were mostly 1.6 to 3 times too large."}, "notes": ["The gradients are for atoms at rest. Vzz is the tensor's principal value of largest size. A coupling is the size of eQVzz/h, for the isotope's tabulated quadrupole moment Q (Stone, IAEA, INDC(NDS)-0833, 2021).", "The gradients are those of the magnetic state, whose order, uneven filling of the orbitals or slight distortion can give a site a gradient or an asymmetry that the structure's symmetry forbids. Where it makes a site's atoms differ, the largest is given. An NQR line leaves out the hyperfine field of that order, which would split it.", "The remaining notes are on the crystal's structure and ground state.", "The gap in r²SCAN+U may be too narrow, but a U on Mo or W can also open a gap in a crystal that is really a metal.", "r²SCAN+U can choose the wrong magnetic order, or give one to a crystal that really has none."], "caution": "The crystal's structure or ground state is in some doubt; see the notes after the results.", "values": {"sites": {"K": {"Vzz_1e21_V_per_m2": -0.6, "asymmetry": 0.0, "isotope": "39K", "quadrupole_coupling_size_MHz": 0.873, "highest_NQR_line_MHz": 0.436}, "Na": {"Vzz_1e21_V_per_m2": 0.44, "asymmetry": 0.0, "Vzz_axis": "along c", "isotope": "23Na", "quadrupole_coupling_size_MHz": 1.1, "highest_NQR_line_MHz": 0.55}, "Mo": {"Vzz_1e21_V_per_m2": 19.8, "asymmetry": 0.0, "isotope": "95Mo", "quadrupole_coupling_size_MHz": 10.5, "highest_NQR_line_MHz": 3.16}, "F": {"Vzz_1e21_V_per_m2": 7.47, "asymmetry": 0.47}}}, "structure": {"cell": {"a": 5.704, "c": 10.977}, "sites": [["K", "2b", 0, 0, 0], ["Na", "2c", "1/3", "2/3", 0.25], ["Mo", "2d", "2/3", "1/3", 0.25], ["F", "12i", 0.0441, 0.3888, 0.6479]], "relaxed_in": "r²SCAN+U (U = 2.7 eV on Mo)", "starting_structure": "a calculated one from the Alexandria database"}, "ground_state": {"method": "r²SCAN+U", "program": "dft", "energy_above_hull_meV_per_atom": 22, "magnetic_order": "ferromagnetic", "kind_of_order_is_decided_in_this_method": false}, "notes_on_the_results": {"notes": ["The remaining notes are on the crystal's structure and ground state.", "The magnetic order is undecided, since the lowest states are too close to rank with confidence.", "The electrons with a U may settle in several states, and this is the lowest that a search found in this cell."]}, "run_times": {"this_property": ["r²SCAN+U single point with electric field gradients (18 atoms, 196 k-points, spin-polarised): 9 s on 16 vCPUs (AMD EPYC)."]}}